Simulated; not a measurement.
{"material": "α-In₂Se₃ (fourfold side down) on α-In₂Se₃ (fourfold side up), antiparallel", "series": ["α-In₂Se₃ (fourfold side down) on α-In₂Se₃ (fourfold side up), antiparallel: the biaxial strain changes", "α-In₂Se₃ (fourfold side down) on α-In₂Se₃ (fourfold side up), antiparallel: the vertical pressure changes", "One layer on α-In₂Se₃ (fourfold side up), antiparallel, on a common lattice: the upper layer changes", "α-In₂Se₃ (fourfold side down) on one layer, antiparallel, on a common lattice: the lower layer changes", "Bilayers of one compound, of α-In₂Se₃'s type, in which one layer is the mirror image of the other: the compound changes"], "method": "Plane-wave PAW DFT in VASP, with static nuclei and a dipole correction, for a free-standing stack. It's relaxed in r²SCAN+rVV10 at 380 eV and 9×9 k-points, and again in each of rev-vdW-DF2, optB86b-vdW and LDA, on that method's own lattice. The lattice is the lone layer's. HSE06-D3(BJ) gives single points on the r²SCAN+rVV10 structures, at 350 eV and 6×6 k-points. Levels are generalised Kohn–Sham ones, on the mesh and the lines of symmetry, or for HSE06 on its mesh and at the main method's edges and valleys. Spin–orbit coupling is left out unless it's named, and starts with spin were tried in r²SCAN+rVV10. Each layer's type of structure is assumed, and it may never have been made in that form. The whole upper layer is shifted along the cell's long diagonal, and at each shift only its mean place in the plane is held. Each stacking keeps its symmetry, which in the hollows is threefold. Barriers and stresses are read from a Fourier series through those energies and slopes. Real bilayers switch by moving their walls, so the barrier gives no coercive field. The FFT grids are set by hand, so that compared runs share them, and VASP warns wherever one is under its accurate size.", "definitions": "In the eclipsed stacking the facing anions lie over each other, and the hollow ones are a third and two thirds of the cell's long diagonal from it. A stacking's letters are its planes' sites from the bottom, with capitals for the anions and a space between layers. Two layers are parallel if the sites run the same way from the first plane of each to its second. The binding energy is against the layers alone on the same lattice, per area of one interface, and a spacing is between the facing planes of atoms. The potential's step is the electrostatic potential in the vacuum above less that below, and so is positive where the dipole points up. An electron's vacuum level is that much higher below than above. The polarisation is the dipole per area, which is ε₀ times the step. The moved electrons are those that cross the middle of a gap as the layers are put together.", "known_errors": ["Against measurements, r²SCAN+rVV10's mean absolute error, as a share of their mean, is 16% for the steps of BN's and four dichalcogenides' parallel stacks of 2 to 6 layers (chiefly Wang et al., arXiv:2108.07659, and Cao et al., arXiv:2407.20303; 14 values, mostly too low; 18% in changes between like cases, with 13 of 16 the right way; mark met); 2.8% for a BN bilayer's steps up to 1.7 GPa (arXiv:2609.30491; 5 values, mostly too high; 13% in changes between like cases, with 10 of 10 the right way; mark met); 6% for the splittings at K between the layers of WSe₂ (2 values; 36% in changes between like cases, with 1 of 1 the right way; mark met); 7% for bilayers' shear modes (10 values, mostly too low; 29% in changes between like cases, with 4 of 4 the right way; mark met); 6% for their breathing modes (7 values, mostly too low; 48% in changes between like cases, with 5 of 5 the right way; mark met); 51% for a shear wall's width in WS₂ (Weston et al., arXiv:1911.12664, who don't define it; 1 value, too high; mark missed); 0.3% for hexagonal layers' lattice constants, against their bulk crystals' (11 values, mostly too high; 2.2% in changes between like cases, with 53 of 53 the right way; mark met); 1.6% for the distances between layers' middles, against their bulk crystals' (13 values, mostly too high; 3.4% in changes between like cases, with 67 of 67 the right way; mark met). The marks are our own, and were set beforehand.", "Barriers and binding energies weren't checked against measurements. In an early sample of these bilayers, the bridge's energy differs from the RPA's by 6% (40 cases, and 30% at worst) in r²SCAN+rVV10, and by 77% (40 cases, mostly above, and 124% at worst) in HSE06-D3(BJ). Neither the RPA nor HSE06-D3(BJ) has its own spacings, on which that energy depends steeply.", "The LDA has no long-range dispersion. Its binding energies in an early sample of bilayers differ from r²SCAN+rVV10's by 34% (144 cases, mostly below, and 50% at worst).", "In an early sample, Quantum ESPRESSO differs from VASP by 7% (47 cases, mostly below, and at worst −9.9 against +1.9 mV) in the step, and 11% (56 cases, mostly below, and 18% at worst) in the bridge's energy. Each such percentage is the sum of the differences' sizes over the sum of the values'. A later case can differ by more than the sample's worst.", "A Janus layer's own step differs between the codes through Quantum ESPRESSO's potentials, which were made for PBE. In one MoSSe layer its step is 11% under VASP's with PseudoDojo's and 5% over with SG15's, while harder potentials move VASP's by under 2%.", "Band edges and gaps weren't checked against measurements. These methods' gaps, HSE06's included, are usually under a free layer's quasiparticle gap.", "Sliding needn't be the easiest way out of a hollow, since a layer of this type can also change into its β form. "], "doubts": ["Some of these results are doubtful; see the notes after them."], "layers_from_the_bottom": [{"layer": "α-In₂Se₃ (fourfold side up)", "structure": "of α-In₂Se₃'s type", "r²SCAN+rVV10": {"own_lattice_constant_A": 4.028, "strain_percent": 0.0, "size_of_its_own_step_V": 1.364}}, {"layer": "α-In₂Se₃ (fourfold side down)", "structure": "of α-In₂Se₃'s type", "r²SCAN+rVV10": {"own_lattice_constant_A": 4.028, "strain_percent": 0.0, "size_of_its_own_step_V": 1.364}}], "symmetry": "The two hollow stackings are each other's mirror images, with the same energy and opposite dipoles. So only the first is listed, and the bridge and the eclipsed stacking have no vertical dipole.", "lattice_constant_A": {"r²SCAN+rVV10": 4.028, "rev-vdW-DF2": 4.057, "optB86b-vdW": 4.047, "LDA": 3.982}, "binding_energy_in_the_lower_hollow_meV_per_A2": {"r²SCAN+rVV10": 15.08, "LDA": 10.1}, "stackings": {"first hollow": {"sites": "AcBbA BcCaB", "spacing_A": {"r²SCAN+rVV10": 3.13, "rev-vdW-DF2": 3.038, "optB86b-vdW": 3.034, "LDA": 2.892}, "potential's_step_mV": {"r²SCAN+rVV10": -0.7, "rev-vdW-DF2": -10.5, "optB86b-vdW": -10.3, "LDA": -13.7, "HSE06-D3(BJ)": 1.3}, "upward_force_left_on_the_upper_layer_eV_per_A_per_cell": {"HSE06-D3(BJ)": -0.09}, "electrons_moved_up_1e12_per_cm2": {"r²SCAN+rVV10": [0.34]}, "rise_of_the_mean_potential_at_the_atoms_between_the_layers_mV": {"r²SCAN+rVV10": -1.3, "rev-vdW-DF2": -11.0, "rev-vdW-DF2 with spin–orbit coupling": -10.9, "optB86b-vdW": -10.8, "LDA": -15.4, "HSE06": 0.8}, "shear_mode_of_rigid_layers_per_cm": {"r²SCAN+rVV10": 11.9, "optB86b-vdW": 12.0, "LDA": 13.0}, "breathing_mode_of_rigid_layers_per_cm": {"r²SCAN+rVV10": 21.1, "rev-vdW-DF2": 20.8, "optB86b-vdW": 21.0, "LDA": 22.4}, "gap_eV": {"r²SCAN+rVV10": 0.929, "rev-vdW-DF2": 0.455, "rev-vdW-DF2 with spin–orbit coupling": 0.424, "optB86b-vdW": 0.49, "LDA": 0.473, "HSE06": 1.283}, "valence_and_conduction_edges_against_the_vacuum_above_eV": {"r²SCAN+rVV10": [-6.703, -5.773], "rev-vdW-DF2": [-6.474, -6.019], "rev-vdW-DF2 with spin–orbit coupling": [-6.423, -5.999], "optB86b-vdW": [-6.437, -5.947], "LDA": [-6.479, -6.006], "HSE06": [-6.953, -5.67]}, "their_places": {"r²SCAN+rVV10": ["0.30 of the way from Γ to M, with 32% and 68% on the layers from the bottom", "Γ, with 48% and 52% on the layers from the bottom"], "rev-vdW-DF2 with spin–orbit coupling": ["Γ, with 1% and 99% on the layers from the bottom", "Γ, with 48% and 52% on the layers from the bottom"], "HSE06": ["0.30 of the way from Γ to M, with 55% and 45% on the layers from the bottom", "Γ, with 49% and 51% on the layers from the bottom"]}}, "bridge": {"sites": "midway between the hollows", "energy_over_the_first_hollow_meV_per_cell": {"r²SCAN+rVV10": 19.93, "LDA": 21.5, "HSE06-D3(BJ)": 30.57}, "spacing_A": {"r²SCAN+rVV10": 3.273, "LDA": 3.046}, "upward_force_left_on_the_upper_layer_eV_per_A_per_cell": {"HSE06-D3(BJ)": -0.09}}, "eclipsed": {"sites": "AcBbA AbBcA", "energy_over_the_first_hollow_meV_per_cell": {"r²SCAN+rVV10": 90.7, "LDA": 84.83, "HSE06-D3(BJ)": 144.26}, "spacing_A": {"r²SCAN+rVV10": 3.911, "rev-vdW-DF2": 3.827, "optB86b-vdW": 3.81, "LDA": 3.752}, "upward_force_left_on_the_upper_layer_eV_per_A_per_cell": {"HSE06-D3(BJ)": -0.078}}}, "sliding_between_the_hollows": {"change_in_the_step_from_the_first_to_the_second_mV": {"r²SCAN+rVV10": 1.4, "rev-vdW-DF2": 21.1, "optB86b-vdW": 20.6, "LDA": 27.4, "HSE06-D3(BJ)": -2.6}, "half_the_change_in_polarisation_pC_per_m": {"r²SCAN+rVV10": 0.006, "rev-vdW-DF2": 0.093, "optB86b-vdW": 0.091, "LDA": 0.121, "HSE06-D3(BJ)": 0.012}, "methods_agree_on_that_change's_sign": "no", "barrier_from_the_lower_hollow_meV_per_cell": {"r²SCAN+rVV10": 19.93, "LDA": 21.5}, "barrier_from_the_lower_hollow_meV_per_A2": {"r²SCAN+rVV10": 1.419, "LDA": 1.566}, "largest_shear_stress_out_of_the_lower_hollow_MPa": {"r²SCAN+rVV10": 310.0, "LDA": 342.0}}, "lone_wall_between_opposite_domains": {"model": "These are worked out from each method's sliding curve and the layer's stiffness, by the continuum Frenkel–Kontorova model of two flat sheets that share the strain, and not from a cell with a wall in it. A shear wall runs along the slip, and a tensile one across it. The width is the slip over its steepest gradient.", "layer's_C11_and_C12_N_per_m": {"r²SCAN+rVV10": [75.8, 30.2], "rev-vdW-DF2": [66.2, 25.6], "optB86b-vdW": [67.0, 26.5], "LDA": [71.7, 30.3]}, "shear_wall's_energy_eV_per_nm": {"r²SCAN+rVV10": 0.67, "optB86b-vdW": 0.636, "LDA": 0.669}, "shear_wall's_width_nm": {"r²SCAN+rVV10": 3.68, "optB86b-vdW": 3.42, "LDA": 3.3}, "tensile_wall's_energy_eV_per_nm": {"r²SCAN+rVV10": 1.221, "optB86b-vdW": 1.156, "LDA": 1.244}, "tensile_wall's_width_nm": {"r²SCAN+rVV10": 6.72, "optB86b-vdW": 6.23, "LDA": 6.15}}, "r²SCAN+rVV10_along_the_long_diagonal": {"shift_from_the_eclipsed_stacking_A": [0.0, 1.163, 2.325, 2.907, 3.488], "energy_meV_per_cell": [90.7, 49.78, 0.0, 10.07, 19.93], "spacing_A": [3.911, 3.373, 3.13, 3.189, 3.273], "potential's_step_mV": [0.0, -34.2, -0.7, 0.2, 0.0]}, "second_code": {"method": "rev-vdW-DF2 in Quantum ESPRESSO, with PseudoDojo's norm-conserving potentials at 90 Ry, on VASP's structures", "bridge's_energy_over_the_first_hollow_meV_per_cell": {"Quantum ESPRESSO": 18.04}, "first_hollow's_step_mV": {"VASP": -10.5, "Quantum ESPRESSO": -9.8}}, "r²SCAN+rVV10_structure_in_the_first_hollow": {"cell_A": [[3.4881, -2.0138, 0.0], [3.4881, 2.0138, 0.0], [0.0, 0.0, 31.0]], "fractional_positions": {"Se": "0.0000 0.0000 0.2317; 0.3333 0.3333 0.3285; 0.0000 0.0000 0.4495; 0.3333 0.3333 0.5505; 0.6667 0.6667 0.6715; 0.3333 0.3333 0.7683", "In": "0.6667 0.6667 0.2741; 0.3333 0.3333 0.4094; 0.6667 0.6667 0.5906; 0.0000 0.0000 0.7259"}}, "notes_on_the_results": {"doubts": ["A layer's own planes slip into another stacking at these shifts from the eclipsed one, with these energies a cell over the first hollow: in rev-vdW-DF2 at 1.2 Å (−15 meV); in optB86b-vdW at 1.2 Å (−28 meV). Holding its mean place shears it, which can set that off. Those points are left out below, and where one lies between the hollows no barrier, stress or wall is given. In the hollows the layers may keep their form only by symmetry."]}, "run_times": ["rev-vdW-DF2 single point in Quantum ESPRESSO, 2 runs (10 atoms): 608 to 627 s each on 16 vCPUs (AMD EPYC)."]}